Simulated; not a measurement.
{"material": "amorphous SiO₂/largely crystalline HfO₂ with an oxide layer of 75% Pr and 25% Ba", "family": "dipole layers between amorphous silica and largely crystalline hafnia", "design": {"dopant": "Ba", "codopant": "Pr", "share": 75}, "added_cations_1e14_per_cm2": {"Ba": 1.81, "Pr": 5.44}, "method": "Learned potentials made this structure. NEP89 quenched the two films, and PET-MAD relaxed them, and then, with every mass set to 25 u, melted the middle of the stack at 5000 K, held it at 3200 K for 4.5 ps, cooled it to 1400 K in 9 ps and then to 100 K, and relaxed it. r²SCAN in our DFT code at 500 eV (PAW, Γ point, dipole correction) then relaxed it for up to 12 steps, towards 0.12 eV/Å. Atoms tagged 0 stayed where the potentials put them, and those tagged 2 moved as one body. The undoped stacks' and crystalline oxides' values were calculated beforehand in our DFT code, with the same PAW files. A threshold shift is the vacuum step of a blank, which is the same stack with a layer of HfO₂, less this stack's. The learned potential is poor for open 4f shells, so it melted La in place of Pr, and only the DFT relaxation tells the two apart. There Pr is trivalent, with its 4f electrons held in the core, so their levels are left out of the gap.", "check_against_measurements": "This method missed its check: for six elements, differences between mean shifts were 0.32 V off, where 0.25 was allowed and predicting no change gives 0.44. That supports a large change's direction, and not its size. The other quantities are unchecked. No measured shift was compared for Ba. No measured shift was compared for Pr.", "limits": "There is no silicon channel, gate metal or fixed charge, and the layer was put at the interface by hand. The potentials have no explicit long-range electrostatics. PET-MAD's energies favour large dipoles more than r²SCAN's do, so it probably exaggerates differences between layers. The slab's free faces can set its gap. The melt's height is fixed by an assumed volume for each oxide, which the added thickness mostly repeats.", "note": "This is one small glass. Its step scatters from glass to glass by 0.6 to 1.2 V, depending on the layer, so only the mean of many is a prediction. A state's shares are as our DFT code divides it among the atoms, and another division would give other shares.", "caution": "Some of these results are doubtful; see the notes after them.", "zero_of_the_shifts": "The blank only adds HfO₂ to HfO₂, which should shift nothing, yet its vacuum step lies 0.26 ± 0.05 V from that of the stack with no layer, for an unknown cause. So the zero of these shifts is unsure by about that much, and those from the blank were mostly more negative than the measured ones.", "threshold_shift_of_all_cells_V": {"mean": -0.905, "standard_error": 0.081, "cells": 128, "mean_from_the_stack_with_no_layer": -0.641}, "r2SCAN": {"vacuum_step_hafnia_less_silica_eV": -1.077, "slab_gap_eV": 3.891, "highest_filled_state_shares": {"Si": 0.03, "O": 0.94, "Hf": 0.01, "Pr": 0.01, "Ba": 0.0}, "lowest_empty_state_shares": {"Si": 0.0, "O": 0.41, "Hf": 0.55, "Pr": 0.03, "Ba": 0.0}, "threshold_shift_V": 0.226, "largest_force_left_eV_per_angstrom": 0.098, "dopants": {"Ba": {"effective_coordination_number": 4.61, "oxygen_bond_angstrom": 2.682, "share_of_its_oxygens_on_Si": 0.78, "share_of_its_oxygens_on_Hf": 0.11}, "Pr": {"effective_coordination_number": 5.65, "oxygen_bond_angstrom": 2.408, "share_of_its_oxygens_on_Si": 0.45, "share_of_its_oxygens_on_Hf": 0.55}}, "Si_O_Si_bridges": 42, "oxygens_on_one_Si": 12, "O_O_bonds": 0}, "structure_from_the_learned_potentials": {"cell_angstrom": [10.5, 10.5, 30.0], "elements": "Si O Si O O O O O O Si O O O O Si Si O Si O Si O O O O Si O Si Si O O Si O O Si Si Si O O O Si O Si O O O Si Si Si Si O O O O O O O O O O O Si Si O O Si O O Si O O O O O O O Hf Hf O O Hf O O O Hf O O Hf O Hf O O Hf O Hf O O Hf Hf O O Hf O O Hf O O O O Hf Hf Hf O O O O O Hf O Hf O O O O O O O O Hf Hf O O O Hf Hf Hf O O O O O O Hf Hf O Pr O Ba O O O Pr Ba O O Pr O O Pr Pr O O O Pr", "tags": "0001010000110101000111100111100111110110010100100001100100011101111000111121211111212121212121111122121121212222111221222221121112212212122212221111111111111111111", "positions_angstrom": [[9.522, 5.212, 6.685], [1.116, 10.161, 7.896], [8.882, 2.516, 6.678], [1.423, 6.533, 15.464], [2.77, 6.05, 5.852], [8.103, 3.755, 13.055], [8.828, 3.955, 5.901], [6.67, 3.954, 9.251], [2.35, 8.626, 5.97], [1.227, 9.735, 6.306], [1.597, 6.097, 12.754], [9.573, 5.798, 12.635], [7.623, 1.512, 6.411], [4.415, 8.407, 10.206], [9.323, 7.994, 6.625], [3.333, 4.439, 9.443], [2.025, 3.406, 5.59], [4.542, 7.228, 9.136], [2.175, 1.933, 7.641], [3.773, 9.794, 10.729], [6.327, 2.32, 11.092], [0.875, 1.803, 9.902], [2.238, 1.998, 12.2], [5.944, 7.46, 8.317], [6.15, 8.318, 6.937], [7.707, 0.103, 11.138], [0.234, 6.91, 12.353], [9.833, 8.058, 9.718], [2.84, 0.123, 9.696], [8.635, 5.38, 8.053], [1.447, 2.0, 6.184], [10.043, 9.693, 10.082], [2.954, 9.295, 12.078], [3.686, 8.832, 13.557], [9.194, 4.293, 12.05], [1.343, 2.822, 11.144], [1.71, 0.561, 5.463], [4.259, 3.143, 9.771], [5.204, 9.251, 13.58], [3.375, 7.465, 6.421], [9.518, 6.581, 5.842], [10.265, 1.287, 16.263], [7.717, 8.217, 6.517], [4.218, 5.776, 9.816], [3.365, 7.484, 8.046], [2.111, 4.739, 6.566], [2.347, 6.052, 14.199], [8.258, 4.146, 9.028], [6.875, 0.624, 7.577], [3.033, 4.495, 7.862], [9.944, 7.774, 8.131], [10.368, 10.443, 15.327], [0.032, 3.322, 11.971], [5.924, 9.937, 7.029], [8.842, 2.826, 8.276], [8.202, 8.221, 9.992], [4.935, 7.755, 5.966], [0.576, 4.932, 7.065], [10.242, 9.147, 5.936], [5.016, 0.21, 11.174], [8.401, 9.859, 9.915], [5.789, 2.699, 9.629], [5.98, 1.523, 8.57], [0.087, 8.274, 13.202], [6.399, 0.825, 11.756], [8.852, 4.461, 10.468], [2.696, 9.654, 14.548], [1.67, 0.915, 8.793], [10.326, 1.927, 6.306], [8.086, 10.448, 8.422], [2.07, 4.139, 10.419], [0.22, 7.166, 10.707], [8.402, 9.042, 20.565], [8.52, 6.497, 20.83], [1.424, 4.768, 24.533], [1.555, 10.179, 18.768], [8.429, 6.212, 23.003], [3.446, 9.126, 18.796], [10.32, 6.542, 18.885], [10.156, 7.968, 20.375], [10.182, 9.223, 18.744], [1.295, 1.262, 20.632], [6.672, 2.377, 22.527], [10.163, 2.673, 20.444], [1.417, 2.324, 24.47], [5.134, 6.096, 17.179], [3.172, 3.62, 24.109], [1.452, 6.485, 20.913], [6.674, 3.627, 24.113], [1.563, 9.101, 17.092], [4.927, 10.018, 24.529], [3.118, 2.554, 20.315], [10.17, 7.62, 22.512], [3.215, 7.844, 20.442], [8.548, 1.355, 20.632], [1.497, 8.988, 20.484], [6.713, 7.548, 17.212], [4.905, 10.471, 19.348], [6.677, 10.347, 22.716], [8.43, 10.024, 24.527], [6.69, 2.715, 20.314], [3.177, 5.091, 22.717], [8.435, 3.848, 20.611], [6.729, 8.01, 20.524], [10.173, 10.346, 22.706], [6.362, 1.341, 18.841], [3.172, 2.37, 22.521], [10.224, 3.992, 18.794], [4.927, 0.961, 23.007], [10.177, 8.873, 24.095], [1.424, 0.958, 22.994], [10.165, 2.374, 22.516], [4.816, 1.235, 20.916], [3.02, 3.972, 18.612], [5.304, 8.676, 16.288], [8.425, 2.332, 24.479], [4.927, 6.209, 23.006], [6.741, 4.137, 18.777], [3.178, 8.872, 24.099], [6.687, 7.625, 22.521], [3.18, 7.618, 22.517], [3.179, 10.343, 22.709], [4.921, 4.77, 24.537], [8.02, 8.981, 16.534], [4.95, 9.05, 20.835], [1.426, 7.576, 24.465], [4.854, 3.699, 20.432], [1.4, 5.222, 19.327], [8.498, 5.318, 19.104], [8.436, 7.581, 24.478], [6.676, 5.097, 22.724], [6.75, 6.623, 19.074], [8.424, 0.965, 23.001], [1.426, 6.204, 22.999], [4.97, 5.285, 19.049], [4.92, 2.327, 24.483], [1.468, 3.797, 20.732], [4.932, 7.577, 24.476], [8.426, 4.775, 24.534], [10.175, 5.091, 22.713], [4.874, 6.447, 20.793], [6.682, 8.874, 24.105], [10.172, 3.621, 24.105], [1.428, 10.018, 24.52], [2.795, 2.877, 16.389], [3.036, 6.489, 18.883], [4.587, 3.177, 13.103], [4.461, 1.918, 15.436], [6.469, 1.13, 13.298], [3.249, 1.184, 18.745], [8.357, 0.077, 18.502], [8.737, 4.039, 15.433], [0.411, 1.142, 17.795], [8.289, 6.155, 17.033], [10.187, 8.16, 16.202], [3.04, 4.646, 14.589], [8.689, 1.628, 16.512], [3.321, 7.702, 16.68], [6.052, 0.093, 15.264], [3.522, 7.234, 13.998], [0.613, 2.456, 15.507], [6.408, 9.11, 18.717], [1.016, 0.023, 13.286]]}, "structure_after_r2SCAN": {"cell_angstrom": [10.5, 10.5, 30.0], "elements": "Si O Si O O O O O O Si O O O O Si Si O Si O Si O O O O Si O Si Si O O Si O O Si Si Si O O O Si O Si O O O Si Si Si Si O O O O O O O O O O O Si Si O O Si O O Si O O O O O O O Hf Hf O O Hf O O O Hf O O Hf O Hf O O Hf O Hf O O Hf Hf O O Hf O O Hf O O O O Hf Hf Hf O O O O O Hf O Hf O O O O O O O O Hf Hf O O O Hf Hf Hf O O O O O O Hf Hf O Pr O Ba O O O Pr Ba O O Pr O O Pr Pr O O O Pr", "tags": "0001010000110101000111100111100111110110010100100001100100011101111000111121211111212121212121111122121121212222111221222221121112212212122212221111111111111111111", "positions_angstrom": [[9.522, 5.212, 6.685], [1.116, 10.161, 7.896], [8.882, 2.516, 6.678], [1.336, 6.654, 15.417], [2.77, 6.05, 5.852], [8.082, 3.736, 13.011], [8.828, 3.955, 5.901], [6.67, 3.954, 9.251], [2.35, 8.626, 5.97], [1.227, 9.735, 6.306], [1.568, 6.163, 12.729], [9.544, 5.791, 12.651], [7.623, 1.512, 6.411], [4.426, 8.428, 10.186], [9.323, 7.994, 6.625], [3.327, 4.436, 9.444], [2.025, 3.406, 5.59], [4.542, 7.228, 9.136], [2.175, 1.933, 7.641], [3.764, 9.802, 10.718], [6.329, 2.331, 11.07], [0.838, 1.806, 9.867], [2.166, 1.94, 12.167], [5.944, 7.46, 8.317], [6.15, 8.318, 6.937], [7.666, 0.09, 11.125], [0.179, 6.921, 12.336], [9.802, 8.05, 9.715], [2.834, 0.131, 9.684], [8.635, 5.38, 8.053], [1.447, 2.0, 6.184], [10.019, 9.682, 10.092], [2.935, 9.295, 12.048], [3.702, 8.876, 13.525], [9.176, 4.295, 12.03], [1.305, 2.806, 11.118], [1.71, 0.561, 5.463], [4.252, 3.14, 9.749], [5.202, 9.33, 13.512], [3.375, 7.465, 6.421], [9.518, 6.581, 5.842], [10.04, 1.419, 16.096], [7.717, 8.217, 6.517], [4.205, 5.78, 9.818], [3.365, 7.484, 8.046], [2.111, 4.739, 6.566], [2.288, 6.13, 14.187], [8.258, 4.146, 9.028], [6.875, 0.624, 7.577], [3.033, 4.495, 7.862], [9.944, 7.774, 8.131], [10.218, 10.568, 15.193], [0.015, 3.34, 11.937], [5.924, 9.937, 7.029], [8.842, 2.826, 8.276], [8.172, 8.216, 9.97], [4.935, 7.755, 5.966], [0.576, 4.932, 7.065], [10.242, 9.147, 5.936], [4.98, 0.261, 11.14], [8.379, 9.852, 9.914], [5.784, 2.704, 9.618], [5.98, 1.523, 8.57], [-0.012, 8.301, 13.14], [6.371, 0.842, 11.737], [8.855, 4.496, 10.453], [2.67, 9.66, 14.511], [1.67, 0.915, 8.793], [10.326, 1.927, 6.306], [8.086, 10.448, 8.422], [2.071, 4.118, 10.423], [0.172, 7.133, 10.688], [8.198, 9.284, 20.372], [8.339, 6.738, 20.606], [1.218, 5.037, 24.308], [1.327, 10.411, 18.6], [8.224, 6.482, 22.778], [3.242, 9.384, 18.611], [10.132, 6.789, 18.626], [9.949, 8.189, 20.166], [9.967, 9.399, 18.539], [1.107, 1.514, 20.444], [6.467, 2.646, 22.302], [9.962, 2.91, 20.208], [1.212, 2.593, 24.246], [4.946, 6.342, 16.981], [2.967, 3.889, 23.885], [1.234, 6.726, 20.681], [6.468, 3.896, 23.889], [1.358, 9.356, 16.944], [4.722, 10.287, 24.305], [2.913, 2.814, 20.096], [9.965, 7.889, 22.287], [3.016, 8.101, 20.229], [8.341, 1.606, 20.409], [1.284, 9.229, 20.294], [6.509, 7.78, 17.016], [4.699, 10.724, 19.127], [6.472, 10.616, 22.492], [8.224, 10.294, 24.303], [6.486, 2.959, 20.076], [2.972, 5.36, 22.493], [8.239, 4.093, 20.385], [6.514, 8.272, 20.308], [9.968, 10.615, 22.481], [6.158, 1.589, 18.608], [2.966, 2.639, 22.297], [10.014, 4.235, 18.558], [4.722, 1.23, 22.783], [9.971, 9.143, 23.871], [1.219, 1.227, 22.77], [9.96, 2.643, 22.291], [4.61, 1.499, 20.682], [2.824, 4.213, 18.382], [5.113, 8.944, 16.183], [8.22, 2.601, 24.254], [4.722, 6.478, 22.781], [6.547, 4.382, 18.55], [2.973, 9.141, 23.875], [6.482, 7.894, 22.296], [2.975, 7.887, 22.292], [2.973, 10.612, 22.484], [4.716, 5.039, 24.313], [7.833, 9.214, 16.383], [4.742, 9.324, 20.635], [1.221, 7.846, 24.24], [4.654, 3.957, 20.201], [1.204, 5.472, 19.086], [8.296, 5.559, 18.892], [8.231, 7.85, 24.253], [6.47, 5.367, 22.499], [6.561, 6.865, 18.871], [8.219, 1.234, 22.776], [1.22, 6.473, 22.774], [4.77, 5.54, 18.832], [4.714, 2.596, 24.258], [1.257, 4.049, 20.489], [4.726, 7.847, 24.251], [8.221, 5.044, 24.31], [9.97, 5.36, 22.489], [4.681, 6.718, 20.574], [6.476, 9.144, 23.881], [9.967, 3.89, 23.881], [1.222, 10.287, 24.296], [2.647, 3.001, 16.28], [2.842, 6.74, 18.676], [4.473, 3.166, 13.029], [4.378, 2.007, 15.339], [6.463, 1.214, 13.255], [3.012, 1.446, 18.514], [8.158, 0.291, 18.34], [8.674, 4.232, 15.341], [0.057, 1.319, 17.691], [8.123, 6.408, 16.828], [9.985, 8.28, 16.19], [2.924, 4.692, 14.56], [8.439, 1.729, 16.262], [3.121, 7.984, 16.524], [6.043, 0.304, 15.235], [3.502, 7.278, 13.992], [0.435, 2.606, 15.437], [6.21, 9.37, 18.53], [0.97, -0.024, 13.23]]}, "notes_on_the_results": {"known_limit": "Where our DFT code holds a lanthanide's 4f shell in the core, it uses pslibrary's PAW files with an added f projector. That projector was set by agreement with VASP, so a repeat in VASP isn't wholly independent. "}, "run_times": ["melt and quench of 2 cells with the learned potential PET-MAD, 64 runs (163 atoms): 4,009 to 5,451 s each on 4 vCPUs (AMD EPYC).", "r²SCAN relaxation in our DFT code, 128 runs (163 atoms): 138 to 1,197 s each on 16 vCPUs (AMD EPYC, Intel Xeon).", "HSE06 single point in our DFT code, 4 runs (163 atoms): 580 to 788 s each on 16 vCPUs (AMD EPYC)."]}